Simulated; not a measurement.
{"material": "amorphous Si₄₃Se₅₇", "family": "infrared chalcogenide glasses", "design": {"base": "Se", "second": "Si", "second_percent": 43, "third": null, "third_percent": 0, "fourth": null, "fourth_percent": 0}, "nominal_atomic_percent": {"Se": 57.0, "Si": 43.0}, "method": "One cell of this glass, which learned potentials quenched from the melt and DFT then relaxed. One cell's values scatter about the glass's. The melts were cooled under a load, which was chosen to bring six trial glasses near their measured densities. So fast a quench leaves more disorder than a real glass has, and the composition may really crystallise or unmix. VASP then calculated the cells in r²SCAN+rVV10 at one k-point, without spin. A cell counts as relaxed if no force is over 0.15 eV/Å. A learned potential proposes how the ions follow a strain or a field, and directions in which it slides are pinned. That can leave one cell's modulus a fifth too high. The moduli are Voigt's averages, an upper bound. Neighbours are counted within 0.4 Å of the sum of their covalent radii but not across four-membered rings, and their means are over the atoms. The mean bond length averages each kind of bond's median. The formation energy is from the elements' crystals and molecules, whose runs had their own cutoff and k-meshes, with no correction. The electrons' responses are plain r²SCAN's. The spectrum is of independent electrons on a finer mesh, with the empty bands raised by HSE06's shift. Tauc's line is fitted where α is 100,000 to 400,000 per cm. The index is at 1550 nm, from that spectrum alone. The index leaves out the defects' absorption, below the Tauc gap or under 0.25 eV in r²SCAN. A nearly gapless cell's index can be a fifth from the others'.", "check_against_measurements": {"summary": "Against measurements on chalcogenide films and glasses, this method's mean error, and its root-mean-square error in a change, were: density 3% low and 4% (32 cases, and 1 with no value); Young's modulus 14% low and 20% (32 cases); index 7% high and 11% (18 cases); dielectric constant κ 4% high and 24% (8 cases, and 2 with no value); Tauc gap 22% low and 29% (27 cases). Over amorphous materials of all sorts, they were 1% high and 2% for 50 bond lengths, and 1% high and 13% for 53 coordination numbers. Between like materials the Tauc gap did no better than predicting no change. There were too few cases to judge dielectric constant κ. No formation energy or thermal conductivity was compared.", "properties": {"density": {"bar": "met", "least_change_taken_as_resolved": "10%"}, "Young's modulus": {"bar": "missed, with an error in a change of 20%, against a bar of 13% and 44% for predicting no change", "least_change_taken_as_resolved": "22%"}, "refractive index": {"bar": "missed, with an error in a change of 11%, against a bar of 3.5% and 22% for predicting no change", "least_change_taken_as_resolved": "13%"}, "mean bond length": {"bar": "missed, with an error in a change of 2.7% among films, against a bar of 2% and 22% for predicting no change", "least_change_taken_as_resolved": "4%"}, "mean coordination number": {"bar": "missed, with an error in a change of 13% (15% among films), against a bar of 10% and 69% for predicting no change", "least_change_taken_as_resolved": "17%"}}, "failed": {"Tauc gap, between like materials": "an error in a change of 29%, against a bar of 9% and 24% for predicting no change"}}, "atoms_in_the_cell": {"Se": 57, "Si": 43}, "density_g_per_cm3": 3.211, "youngs_modulus_gpa": 16.608, "mean_coordination": 2.84, "mean_bond_length_angstrom": 2.307, "formation_energy_ev_per_atom": -0.308, "static_dielectric_constant": 6.618, "refractive_index": 2.292, "tauc_gap_ev": 2.315, "bulk_modulus_gpa": 11.113, "shear_modulus_gpa": 6.638, "electronic_dielectric_constant": 5.208, "hse06_gap_between_levels_at_gamma_ev": 1.542, "failures": [], "structure_from_the_learned_potential": {"cubic_cell_side_angstrom": 14.23, "positions_angstrom": {"Se": [[6.975, 12.425, 1.548], [12.528, 1.856, 4.807], [12.91, 4.46, 7.88], [3.334, 12.069, 7.119], [3.03, 11.722, 2.066], [5.683, 10.321, 4.348], [4.573, 1.789, 11.094], [12.662, 8.078, 12.769], [13.984, 9.651, 10.091], [3.266, 3.927, 13.426], [4.876, 1.229, 1.386], [9.656, 11.916, 12.652], [5.676, 6.582, 5.859], [4.017, 4.539, 8.443], [6.865, 3.652, 14.043], [5.385, 6.983, 13.708], [13.976, 12.766, 7.799], [10.56, 7.249, 9.043], [1.348, 2.572, 2.1], [0.617, 10.566, 4.748], [2.427, 1.356, 8.219], [8.072, 12.723, 5.219], [3.732, 8.048, 10.543], [1.613, 14.166, 4.929], [12.301, 7.843, 5.966], [9.333, 8.405, 13.808], [10.99, 10.901, 7.84], [4.103, 12.267, 12.615], [7.267, 0.311, 12.804], [5.209, 0.848, 5.648], [10.629, 0.903, 11.095], [0.818, 6.055, 10.591], [14.039, 13.435, 1.653], [1.569, 7.893, 7.255], [7.089, 6.799, 9.177], [1.955, 9.208, 13.538], [13.989, 5.222, 4.193], [11.518, 4.813, 11.449], [10.99, 0.57, 7.701], [8.917, 3.528, 9.048], [5.765, 9.798, 7.809], [10.463, 5.105, 5.235], [11.34, 12.614, 3.623], [7.439, 0.012, 8.842], [13.233, 12.2, 12.409], [7.009, 9.991, 11.234], [7.31, 6.957, 2.483], [8.238, 3.174, 3.192], [3.497, 8.057, 2.625], [9.292, 10.005, 2.892], [12.557, 8.765, 1.965], [14.015, 2.44, 10.796], [0.718, 6.002, 0.508], [11.023, 5.699, 0.822], [8.77, 8.515, 5.924], [4.493, 4.733, 2.63], [1.581, 0.588, 13.19]], "Si": [[0.168, 7.638, 9.068], [4.017, 8.604, 12.778], [7.519, 11.366, 3.49], [12.053, 3.952, 4.034], [1.283, 12.283, 6.157], [12.067, 2.679, 11.989], [6.92, 7.982, 7.127], [5.435, 10.414, 12.869], [9.314, 1.292, 9.041], [4.398, 2.281, 8.924], [6.005, 5.178, 7.626], [10.521, 8.761, 7.354], [2.557, 11.365, 14.076], [3.255, 0.068, 6.534], [12.54, 6.683, 8.055], [13.385, 4.518, 10.123], [11.413, 9.267, 0.034], [11.551, 11.549, 13.876], [9.548, 14.019, 4.063], [8.787, 1.155, 2.205], [4.767, 3.438, 0.776], [13.279, 10.638, 8.153], [0.708, 12.791, 13.772], [0.034, 4.463, 2.04], [9.076, 3.278, 5.34], [5.093, 3.974, 11.867], [5.742, 8.751, 9.826], [4.585, 10.049, 2.349], [7.005, 1.417, 0.585], [7.547, 3.426, 7.178], [12.241, 2.2, 0.089], [10.552, 0.723, 0.675], [14.168, 9.283, 6.482], [6.182, 1.548, 7.605], [12.068, 3.895, 1.685], [8.013, 8.86, 1.392], [12.898, 6.995, 0.525], [5.148, 6.763, 1.765], [9.481, 14.154, 12.972], [6.3, 10.338, 0.785], [0.17, 1.345, 0.59], [11.698, 13.074, 1.44], [10.428, 1.362, 5.584]]}}, "structure_relaxed_by_dft": {"cubic_cell_side_angstrom": 14.346, "positions_angstrom": {"Se": [[6.922, 12.604, 1.547], [12.548, 1.592, 4.938], [13.132, 4.523, 8.398], [3.266, 12.206, 6.986], [2.942, 11.759, 2.239], [5.677, 10.387, 4.336], [4.539, 1.366, 10.764], [12.818, 8.169, 13.127], [13.781, 9.871, 10.167], [3.793, 4.117, 12.884], [5.021, 1.466, 1.021], [9.801, 12.208, 12.773], [5.665, 6.532, 6.039], [4.338, 4.367, 8.921], [7.364, 3.848, 14.282], [5.475, 7.403, 13.585], [13.911, 12.789, 7.685], [10.687, 7.349, 9.193], [1.506, 2.735, 2.071], [0.575, 10.436, 4.791], [2.258, 1.486, 7.795], [8.034, 12.825, 5.174], [4.049, 8.55, 10.42], [1.324, 14.099, 4.782], [12.516, 7.663, 6.132], [9.426, 8.515, 13.92], [10.928, 10.82, 7.544], [4.009, 12.719, 13.065], [7.558, 0.477, 12.864], [4.888, 0.838, 5.143], [11.037, 1.216, 11.363], [0.891, 6.433, 10.948], [14.113, 13.599, 1.788], [1.605, 8.141, 7.579], [7.416, 6.269, 9.089], [2.049, 9.457, 13.546], [14.25, 4.919, 4.648], [11.73, 4.986, 11.928], [10.585, 0.059, 7.677], [8.471, 2.734, 9.115], [6.597, 9.773, 8.088], [10.653, 4.836, 5.631], [11.304, 12.623, 3.605], [6.801, 13.808, 8.201], [13.385, 12.343, 12.618], [6.688, 11.34, 11.093], [7.24, 7.119, 2.319], [8.556, 3.245, 3.23], [3.509, 8.189, 2.471], [9.22, 10.097, 2.883], [12.526, 9.064, 2.115], [0.072, 2.821, 11.406], [0.719, 6.279, 1.05], [11.147, 5.857, 1.317], [8.922, 8.016, 5.881], [4.402, 4.898, 2.094], [1.523, 0.665, 13.487]], "Si": [[0.138, 7.849, 9.33], [4.1, 9.028, 12.591], [7.47, 11.486, 3.448], [12.238, 3.772, 4.369], [1.166, 12.262, 6.113], [12.323, 2.817, 12.416], [7.132, 7.741, 7.349], [5.415, 10.926, 12.87], [8.739, 0.366, 9.217], [4.308, 2.036, 8.647], [6.214, 4.981, 7.636], [10.573, 8.6, 7.29], [2.527, 11.557, 14.341], [3.068, 0.039, 6.228], [12.696, 6.73, 8.325], [13.621, 4.793, 10.643], [11.455, 9.458, 0.104], [11.64, 11.746, 13.997], [9.534, 14.074, 4.025], [8.865, 1.185, 2.219], [5.096, 3.66, 0.297], [13.17, 10.69, 8.105], [0.678, 12.96, 14.039], [0.091, 4.539, 2.389], [9.173, 3.083, 5.455], [5.52, 3.534, 11.23], [6.521, 9.01, 10.364], [4.61, 10.175, 2.325], [7.229, 1.605, 0.492], [7.47, 3.06, 7.099], [12.358, 2.344, 0.393], [10.692, 0.793, 0.765], [14.245, 9.269, 6.6], [5.967, 1.273, 7.141], [12.229, 4.005, 2.016], [7.98, 9.041, 1.294], [12.976, 7.192, 0.848], [5.133, 6.974, 1.455], [9.818, 0.16, 13.017], [6.273, 10.552, 0.68], [0.15, 1.437, 0.798], [11.794, 13.222, 1.491], [10.411, 1.12, 5.701]]}}, "run_times": ["melt and quench on a learned NEP in LAMMPS, and an anneal on PET-MAD-S 1.6, 6 runs (100 atoms): 705 to 1,610 s each on 4 vCPUs (AMD EPYC, Intel Xeon).", "r²SCAN+rVV10 relaxation in VASP, 6 runs (100 atoms): 962 to 4,978 s each on 16 vCPUs (AMD EPYC, Intel Xeon).", "r²SCAN response to a field in VASP, 4 runs (100 atoms): 1,030 to 2,375 s each on 16 vCPUs (AMD EPYC).", "r²SCAN+rVV10 force constants in VASP, with no result, 2 runs: 266 to 444 s each on 16 vCPUs (AMD EPYC).", "r²SCAN+rVV10 elastic constants in VASP, 6 runs (100 atoms): 718 to 2,112 s each on 16 vCPUs (AMD EPYC, Intel Xeon).", "HSE06 levels in VASP, 4 runs (100 atoms): 116 to 367 s each on 16 vCPUs (AMD EPYC, Intel Xeon).", "r²SCAN optical spectrum in VASP, 4 runs (100 atoms): 440 to 597 s each on 16 vCPUs (AMD EPYC).", "r²SCAN+rVV10 force constants in VASP, 2 runs (100 atoms): 423 to 638 s each on 16 vCPUs (AMD EPYC, Intel Xeon)."]}